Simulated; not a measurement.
{"formula": "SrCoOsO6", "space_group": "P312", "property": "relaxed structure and formation energy", "method": {"name": "r²SCAN+U (U = 2.3 eV on Co)", "program": "dft", "known_error": "On oxides and halides with a U in our tests, it missed measured formation enthalpies by 0.03 eV per atom and volumes by 1% on average. Its competing phases and elements may have used any of our builds. Put on one zero, their energies agreed within 0.13 meV per atom in nine of ten, but about one magnetic run in fifty ended in another state."}, "notes": ["A learned potential took the relaxation's first steps, and DFT finished it. No distortion of lower symmetry was looked for, except any that an order of spins or orbitals brings, so the crystal may be unstable against one.", "The values with spin–orbit coupling rest on a further run, with no atom moved and the spins started along c. All the others leave it out.", "The hull is built from a list of measured and predicted phases of these elements, in the same method. Most of those were relaxed by a learned potential and then loosely by DFT, which in a few left the potential's cell as it was.", "The energies of the metals with a U, and of O₂, F₂ and Cl₂, each have a shift that is fitted to measured formation enthalpies.", "The formation energy is relative to fcc Sr (ferromagnetic in r²SCAN, unlike the real metal; the moments lower that metal by about 8 meV per Sr atom), Co's fitted energy, hcp Os and O₂'s fitted energy.", "Our list of phases has no other structure of this formula, so none was compared.", "Its gap is called direct or indirect in the zone of the magnetic cell, which is twice as large as the crystal's primitive cell and folds its bands.", "The magnetic orders were compared without spin–orbit coupling, which is strong on Os, and can change which is lowest.", "r²SCAN+U can choose the wrong magnetic order, or give one to a crystal that really has none."], "caution": "Some of these results are doubtful; see the notes after them.", "values": {"formation_energy_eV_per_atom": -1.708, "energy_above_hull_meV_per_atom": 20, "band_gap_eV": 0.61, "gap_is_direct": false, "least_direct_gap_eV": 0.67, "density_g_per_cm3": 6.13, "volume_Å3_per_atom": 13.02, "magnetic_order": "antiferromagnetic", "kind_of_order_is_decided_in_this_method": true, "net_moment_μB_per_formula_unit": 0.0, "formation_energy_with_spin_orbit_eV_per_atom": -1.711, "band_gap_with_spin_orbit_eV": 0.52, "dimensions_of_bonding": 3, "is_polar": false, "nearest_neighbours_Å": {"Co–O": 1.88, "Os–O": 1.88, "Sr–O": 2.53}, "neighbours": {"Sr": "6 O at 2.53 Å [SrO₆ octahedron, angles 84 to 96°]", "Co": "6 O at 1.88 Å [CoO₆ octahedron, angles 79 to 99°]", "Os": "6 O at 1.88 Å [OsO₆ octahedron, angles 79 to 99°]", "O": "1 Os at 1.88 Å, 1 Co at 1.88 Å (Os–O–Co 101°) and 1 Sr at 2.53 Å"}, "shortest_distances_of_other_pairs_Å": {"Co–Os": 2.92, "Sr–Co": 3.94, "Sr–Os": 3.94}, "lowest_mixture_of_other_formulas": [{"formula": "SrOsO5", "space_group": "Pbcm", "share_of_atoms": 0.324, "formation_energy_eV_per_atom": -1.817, "structure_is_from": "our own calculations"}, {"formula": "Sr7Os4O19", "space_group": "C2/m", "share_of_atoms": 0.278, "formation_energy_eV_per_atom": -2.309, "structure_is_from": "OQMD"}, {"formula": "Co3O4", "space_group": "Fd-3m", "share_of_atoms": 0.259, "formation_energy_eV_per_atom": -1.309, "structure_is_from": "the Materials Project"}, {"formula": "OsO4", "space_group": "C2/c", "share_of_atoms": 0.139, "formation_energy_eV_per_atom": -1.141, "structure_is_from": "the Materials Project"}], "energy_above_that_mixture_meV_per_atom": 20}, "structure": {"cell": {"a": 5.05, "c": 5.308}, "sites": [["Sr", "1a", 0, 0, 0], ["Co", "1d", "1/3", "2/3", 0.5], ["Os", "1f", "2/3", "1/3", 0.5], ["O", "6l", -0.0002, 0.3869, 0.6972]], "relaxed_in": "r²SCAN+U (U = 2.3 eV on Co)", "before_relaxation": {"source": "a calculated one from the Alexandria database", "space_group": "P312", "cell": {"a": 5.113, "c": 5.35}, "sites": [["Sr", "1a", 0, 0, 0], ["Co", "1d", "1/3", "2/3", 0.5], ["Os", "1f", "2/3", "1/3", 0.5], ["O", "6l", 0.0009, 0.3877, 0.6977]]}}, "notes_on_the_results": {"notes": ["Through its 6 O, Sr shares corners with 6 Co and 6 Os. Through its 6 O, Co shares edges with 3 Os, and corners with 6 Sr. Through its 6 O, Os shares edges with 3 Co, and corners with 6 Sr.", "The relaxed crystal is itself among the listed phases, one from Alexandria.", "Occupations of the d shells' natural orbitals, out of 1 for each spin, with U = 2.3 eV on Co: Co, 0.99, 0.97, 0.96, 0.36, 0.34 in both spins.", "The crystal has moments on Os, which has no U, and in our tests on such compounds the gap in r²SCAN+U was typically a third of HSE06's."]}, "run_times": {"relaxation_and_ground_state": ["The learned potential PET-OMat, first guess at the structure, which DFT may not use (9 atoms): 8 s on 4 vCPUs (Intel Xeon).", "r²SCAN+U single point, 3 runs (spin-polarised): from 30 s (9 atoms, 81 k-points) to 3.7 min (18 atoms, 75 k-points, light settings) on 4 vCPUs, summing to 5.7 min.", "r²SCAN+U search for the lowest filling of the orbitals, 2 runs (9 atoms, 3×3×3 k-mesh, spin-polarised, light settings): 62 s to 1.9 min each on 4 vCPUs (AMD EPYC).", "r²SCAN+U single point, 22 runs: from 6 s (9 atoms, 5×5×5 k-mesh, light settings) to 60 s (9 atoms, 81 k-points, spin-polarised) on 4 vCPUs, summing to 8.1 min.", "r²SCAN+U single point, 5 runs (spin-polarised): from 16 s (18 atoms, 96 k-points, light settings) to 40 s (18 atoms, 256 k-points) on 16 vCPUs (AMD EPYC), summing to 2.1 min.", "r²SCAN+U relaxation (9 atoms, 6×6×6 k-mesh, spin-polarised, 6 steps): 13 s on 16 vCPUs (AMD EPYC).", "r²SCAN+U single point with band energies, 3 runs (18 atoms, spin-polarised): from 12 s (45 k-points, bands at 12 k-points) to 80 s (256 k-points, bands at 16 k-points) on 16 vCPUs (AMD EPYC), summing to 2.5 min.", "r²SCAN+U+SOC single point with band energies (18 atoms, 45 k-points, bands at 12 k-points): 23 s on 16 vCPUs (AMD EPYC).", "Together these used 2.5 vCPU-hours."]}}